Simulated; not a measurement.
{"formula": "Ba4Y2Fe2O11", "space_group": "Pmc2_1", "property": "Bader charges", "method": {"name": "r²SCAN+U (U = 2.5 eV on Fe), with Bader's analysis of the density", "program": "our DFT code", "known_error": "In our tests on over 100 crystals, our DFT code's and VASP's mean charges of an element differed by 0.01 e in the median, and by about 0.3 e at most, in perchlorates, where our DFT code's match a calculation with all the electrons."}, "notes": ["Sites are numbered by element in the order of the structure's list, and are given only where an element's atoms differ by 0.05 e or more.", "A Bader charge is not an oxidation state: in a salt it's usually smaller, and in an alloy it also counts how the atoms share the space.", "Our own script averages the atoms' charges, and gives any maximum of the density on a bond between two like atoms of a non-metal or metalloid to those atoms.", "The remaining notes are on the crystal's structure and ground state.", "In our tests on oxides, the gap in r²SCAN with a U missed measured ones by 0.5 eV on average, and was about as often too wide as too narrow.", "r²SCAN+U can choose the wrong magnetic order, or give one to a crystal that really has none."], "values": {"mean_charges_e": {"Ba": 1.57, "Y": 2.19, "Fe": 1.85, "O": -1.3}, "charges_of_unlike_sites_e": {"Fe1": 1.91, "Fe2": 1.79, "O1": -1.21, "O2": -1.31, "O3": -1.37, "O4": -1.44, "O5": -1.44, "O6": -1.26, "O7": -1.25, "O8": -1.28, "O9": -1.25}, "mean_basin_volumes_Å3": {"Ba": 23.6, "Y": 12.1, "Fe": 8.7, "O": 14.8}}, "structure": {"cell": {"a": 8.117, "b": 12.127, "c": 6.06}, "sites": [["Ba", "4c", 0.2276, 0.1071, 0], ["Ba", "4c", 0.2378, 0.3685, 0.4735], ["Y", "2a", 0, 0.3738, 0.9747], ["Y", "2b", 0.5, 0.1253, 0.502], ["Fe", "2a", 0, 0.1379, 0.485], ["Fe", "2b", 0.5, 0.3408, 0.9761], ["O", "2a", 0, 0.0199, 0.2951], ["O", "2a", 0, 0.2364, 0.729], ["O", "2a", 0, 0.2534, 0.2499], ["O", "2a", 0, 0.4873, 0.698], ["O", "2b", 0.5, 0.0198, 0.7909], ["O", "2b", 0.5, 0.2529, 0.2154], ["O", "2b", 0.5, 0.2912, 0.6982], ["O", "4c", 0.2276, 0.1286, 0.5083], ["O", "4c", 0.2929, 0.3939, 0.9911]], "relaxed_in": "r²SCAN+U (U = 2.5 eV on Fe)", "starting_structure": "a measured one from the Crystallography Open Database"}, "ground_state": {"method": "r²SCAN+U", "program": "our DFT code", "energy_above_hull_meV_per_atom": 12, "magnetic_order": "ferrimagnetic"}, "run_times": {"this_property": ["Our DFT code, r²SCAN+U single point with Bader charges (38 atoms, 72 k-points, spin-polarised): 2.4 min on 16 vCPUs (AMD EPYC)."]}}